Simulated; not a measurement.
{"formula": "MgTaCoIr", "space_group": "F-43m", "property": "optical response and colour of a metal", "method": {"name": "r²SCAN", "program": "dft", "known_error": "In our tests on 21 metals, its reflectance near 633 nm missed the measured one by 4 percentage points in the median, but by 19 to 28 in copper, TiN and AuAl₂, and in an earlier test by 38 in VN."}, "notes": ["The spectrum is that of independent particles, without local fields or spin–orbit coupling. The free electrons' damping isn't calculated, but taken as 0.1 eV. The transitions between bands are smeared by 0.1 eV, and their lifetimes, which would smooth peaks and dips, are left out.", "A reflectance is a flat surface's at normal incidence, and the colour is that of its mirror reflection in daylight. They and ε are means over polarisations. The film is free-standing and has that mean ε, and the sunlight is AM1.5G. The sphere is far smaller than the wavelength, and a value for a range is a mean over photon energy.", "These are the figures of the magnetic order that is given, and can change much with that order. The plasma energy and colour can be far off if the moments are false. Its magnetic order, with its orbitals, has less symmetry than the structure, and so adds to any difference between polarisations. Domains, or warmth, would average that part out.", "The lowest plasmon is taken as the first energy at which ε₁ rises through zero with an ε₂ under 2, or under 5 if that zero is sharp. The strongest peak of energy loss can lie far higher. Over 8 eV ε₁ often grazes zero, so the plasmon can be many eV wide, and another zero could have counted. Its energy hasn't been tested against measurement.", "The remaining notes are on the crystal's structure and ground state.", "r²SCAN can give a metal moments that are too large, or that the real one lacks, and can choose the wrong order."], "values": {"unscreened_plasma_energy_of_free_electrons_eV": 2.99, "lowest_plasmon_eV": 16.27, "interband_onset_eV": null, "reflectance_percent": {"450 nm": 51, "550 nm": 48, "633 nm": 49, "650 nm": 48}, "permittivity_at_633_nm": {"ε1": 15, "ε2": 20}, "interband_ε2": {"0.5 eV": 34, "0.75 eV": 30, "1 eV": 21, "1.25 eV": 17, "1.5 eV": 15, "2 eV": 19, "3 eV": 21, "5 eV": 9.7}, "colour_CIELAB": {"L*": 75, "a*": 0, "b*": -3, "C*": 3}, "sunlight_absorbed_by_an_opaque_piece_percent": 50, "daylight_through_a_10_nm_film_percent": 21, "width_of_hyperbolic_range_eV": null, "absorption_of_a_small_sphere_in_water_um2_per_um3": {"400 to 700 nm": 8.1, "700 to 1350 nm": 4.4}, "mean_interband_ε2_from_800_to_2500_nm": 23}, "structure": {"cell": {"a": 6.178}, "sites": [["Mg", "4a", 0, 0, 0], ["Ta", "4b", 0.5, 0.5, 0.5], ["Co", "4c", 0.25, 0.25, 0.25], ["Ir", "4d", 0.75, 0.75, 0.75]], "relaxed_in": "r²SCAN", "starting_structure": "a calculated one from the Alexandria database"}, "ground_state": {"method": "r²SCAN", "program": "dft", "energy_above_hull_meV_per_atom": 0, "magnetic_order": "antiferromagnetic"}, "notes_on_the_results": {"notes": ["The free electrons' plasma energy is 2.99 eV (3.1 along a, 3.1 along b and 2.8 along c). The mean ε₁ first rises through zero at 0.46 eV, but with an ε₂ of 42 that is too damped to count as a plasmon. The lowest zero that is sharp, or has little loss, is the plasmon at 16.27 eV.", "Up to 8 eV, the mean ε₂ of the transitions between bands has local peaks of 34 at 0.5 eV and 27 at 3.4 eV. It is already over 1 at 0.3 eV, the lowest energy that is looked at, so no onset is given. A clear window, in which it stays under 1 just above the plasmon, is looked for only where the plasmon lies under 5 eV.", "The absorption of a small sphere of it in water has no strong, clear peak between 0.5 and 5 eV, but rises to 55 μm² per μm³ by 5 eV. The sphere's plasmon needs ε₁ near −3.5 and a small ε₂.", "From 0.42 eV to 0.51 eV, ε₁ is negative for one polarisation and positive for another. But to count as hyperbolic it has to be larger in size than ε₂ in both, and no such range is 0.05 eV wide. Within that stretch it comes nearest at 0.44 eV, where ε is −4.9 + 45i along a and 3.6 + 39i along c.", "The order of its spins splits polarisations that the structure makes alike, so its contrast between polarisations and any hyperbolic range may owe something to that order, and aren't given as values."]}, "run_times": {"this_property": ["r²SCAN single point with independent-particle optics (8 atoms, 2,048 k-points, 125 bands, k·p interpolation between the k-points, spin-polarised): 2.5 min on 16 vCPUs (AMD EPYC)."]}}